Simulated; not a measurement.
{"formula": "Ba2Mn2As2O", "space_group": "C2/m", "property": "altermagnetism and spin splitting", "method": {"name": "r²SCAN", "program": "dft", "known_error": "Its classing of a given order agreed with a second analysis for all 137 antiferromagnets in our tests, so it is as sure as the calculated order and structure."}, "notes": ["These values belong to the calculated collinear order, which may well not be the real one, and another order would have others.", "The remaining notes are on the crystal's structure and ground state.", "r²SCAN can choose the wrong magnetic order, or give one to a crystal that really has none."], "caution": "The crystal's structure or ground state is in some doubt; see the notes after the results.", "values": {"is_altermagnet": false, "largest_spin_moment_within_a_sphere_μB": 3.62}, "structure": {"cell": {"a": 12.037, "b": 4.199, "c": 7.53, "beta": 121.79}, "sites": [["Ba", "4i", 0.4509, 0, 0.7035], ["Mn", "4i", 0.1865, 0, 0.0678], ["As", "4i", 0.1895, 0, 0.7304], ["O", "2a", 0, 0, 0]], "relaxed_in": "r²SCAN", "starting_structure": "a calculated one from the Materials Project"}, "ground_state": {"method": "r²SCAN", "program": "dft", "energy_above_hull_meV_per_atom": 0, "magnetic_order": "antiferromagnetic"}, "notes_on_the_results": {"notes": ["In the calculated order, spins are opposed in all of the Mn–Mn pairs at 3.07 Å and in all at 4.05 Å. The real crystal's pattern can be another.", "It isn't an altermagnet, since an inversion takes one spin's atoms to the other's, which makes the two spins' bands the same at every k-point. None of the orders that were searched is one.", "The remaining notes are on the crystal's structure and ground state.", "Without a U, the gap in r²SCAN of a compound with moments on an open d shell can be several times too narrow."]}}